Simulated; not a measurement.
{"material": "amorphous SiO₂/largely crystalline HfO₂ with an oxide layer of 75% Li and 25% Sr", "family": "dipole layers between amorphous silica and largely crystalline hafnia", "design": {"dopant": "Sr", "codopant": "Li", "share": 75}, "added_cations_1e14_per_cm2": {"Li": 5.44, "Sr": 1.81}, "method": "Learned potentials made this structure. NEP89 quenched the two films, and PET-MAD relaxed them, and then, with every mass set to 25 u, melted the middle of the stack at 5000 K, held it at 3200 K for 4.5 ps, cooled it to 1400 K in 9 ps and then to 100 K, and relaxed it. r²SCAN at 500 eV (PAW, Γ point, dipole correction) then relaxed it for up to 12 steps, towards 0.12 eV/Å. Atoms tagged 0 stayed where the potentials put them, and those tagged 2 moved as one body. The undoped stacks' and crystalline oxides' values were calculated beforehand in the DFT code, with the same PAW files. A threshold shift is the vacuum step of a blank, which is the same stack with a layer of HfO₂, less this stack's.", "check_against_measurements": "This method missed its check: for six elements, differences between mean shifts were 0.32 V off, where 0.25 was allowed and predicting no change gives 0.44. That supports a large change's direction, and not its size. The other quantities are unchecked. No measured shift was compared for Li. Measured with Sr alone, in other stacks: the most negative of five caps of unknown dose (Kirsch et al., Applied Physics Letters, 2008), whose shifts were 0.25 to 0.6 V in size (Sivasubramani et al., VLSI Symposium 2007).", "limits": "There is no silicon channel, gate metal or fixed charge, and the layer was put at the interface by hand. The potentials have no explicit long-range electrostatics. PET-MAD's energies favour large dipoles more than r²SCAN's do, so it probably exaggerates differences between layers. The slab's free faces can set its gap. The melt's height is fixed by an assumed volume for each oxide, which the added thickness mostly repeats.", "note": "This is one small glass. Its step scatters from glass to glass by 0.6 to 1.2 V, depending on the layer, so only the mean of many is a prediction. A state's shares are as the DFT code divides it among the atoms, and another division would give other shares.", "zero_of_the_shifts": "The blank only adds HfO₂ to HfO₂, which should shift nothing, yet its vacuum step lies 0.26 ± 0.05 V from that of the stack with no layer, for an unknown cause. So the zero of these shifts is unsure by about that much, and those from the blank were mostly more negative than the measured ones.", "threshold_shift_of_all_cells_V": {"mean": -1.035, "standard_error": 0.076, "cells": 128, "mean_from_the_stack_with_no_layer": -0.77}, "r2SCAN": {"vacuum_step_hafnia_less_silica_eV": -0.351, "slab_gap_eV": 4.215, "highest_filled_state_shares": {"Si": 0.01, "O": 0.93, "Hf": 0.04, "Li": 0.0, "Sr": 0.01}, "lowest_empty_state_shares": {"Si": 0.32, "O": 0.64, "Hf": 0.0, "Li": 0.03, "Sr": 0.01}, "threshold_shift_V": -1.054, "largest_force_left_eV_per_angstrom": 0.074, "dopants": {"Li": {"effective_coordination_number": 3.24, "oxygen_bond_angstrom": 1.949, "share_of_its_oxygens_on_Si": 0.47, "share_of_its_oxygens_on_Hf": 0.68}, "Sr": {"effective_coordination_number": 5.1, "oxygen_bond_angstrom": 2.529, "share_of_its_oxygens_on_Si": 0.73, "share_of_its_oxygens_on_Hf": 0.45}}, "Si_O_Si_bridges": 42, "oxygens_on_one_Si": 12, "O_O_bonds": 0}, "structure_from_the_learned_potentials": {"cell_angstrom": [10.5, 10.5, 28.0], "elements": "Si O Si O O Si Si O Si O O O O Si O Si O O O O Si O Si O O Si Si Si O O O O Si O O Si O O O Si O O O Si O Si O O O O O O O Si Si O O O O O O O Si Si Si O Si O O Si O O O Hf O O O Hf Hf O Hf O O O O O O O O O O Hf O O O Hf O O O Hf O O O O O Hf O O O Hf O Hf O Hf Hf O Hf O O O O O Hf Hf O Hf Hf O O O Hf O Hf Hf O O Hf O O O Hf O Hf Hf Li O Li Sr O O Li Li O O Li Li Sr", "tags": "0000110001101111111110100001111010101101010011010100110011100000000011001221112122121221222111111121221122212212212212111222111122122112212221111111111111111", "positions_angstrom": [[4.75, 7.036, 8.746], [2.42, 5.132, 6.0], [0.911, 1.338, 6.265], [9.968, 1.146, 5.496], [8.147, 0.568, 12.293], [7.303, 5.618, 9.442], [4.015, 5.354, 6.378], [6.361, 6.863, 8.956], [9.177, 10.267, 5.929], [10.265, 8.023, 9.968], [1.864, 0.928, 13.583], [8.077, 5.046, 8.099], [2.854, 3.07, 12.523], [2.652, 10.022, 13.04], [6.361, 4.634, 10.245], [8.903, 7.853, 10.823], [3.332, 4.514, 10.261], [9.16, 7.798, 12.42], [4.474, 0.286, 9.343], [4.293, 7.902, 10.098], [1.886, 4.773, 9.469], [4.184, 5.686, 7.987], [3.555, 9.484, 10.005], [8.884, 2.545, 8.211], [4.571, 6.675, 5.59], [6.017, 2.934, 6.353], [1.333, 4.062, 6.594], [7.7, 1.216, 13.723], [2.128, 8.968, 9.33], [7.894, 5.56, 13.348], [3.228, 10.037, 11.492], [9.097, 10.41, 7.569], [2.114, 2.531, 13.9], [2.568, 8.235, 5.609], [6.036, 7.915, 13.427], [8.727, 3.839, 7.238], [7.978, 9.161, 10.508], [6.932, 1.123, 9.941], [7.56, 3.459, 6.148], [8.927, 6.807, 13.703], [10.188, 4.301, 6.6], [7.372, 2.777, 13.388], [1.618, 2.688, 5.759], [0.97, 7.788, 8.962], [1.585, 6.3, 9.055], [8.114, 0.268, 10.712], [4.386, 8.223, 7.686], [1.597, 8.849, 13.25], [6.209, 0.022, 7.605], [9.515, 0.76, 10.005], [0.701, 8.116, 7.427], [10.209, 9.089, 5.409], [1.058, 4.383, 10.829], [2.462, 4.437, 11.767], [6.171, 10.5, 5.975], [0.667, 1.459, 7.865], [8.337, 6.406, 10.412], [5.784, 4.536, 14.435], [2.796, 5.749, 12.564], [5.818, 1.536, 5.514], [7.659, 10.104, 5.399], [1.819, 3.884, 8.115], [4.148, 8.184, 6.063], [5.887, 1.155, 8.715], [1.2, 8.951, 6.123], [4.926, 4.071, 5.96], [9.696, 1.158, 8.455], [5.078, 9.391, 5.474], [0.716, 3.333, 14.003], [7.325, 4.222, 14.171], [1.77, 10.483, 6.135], [5.759, 2.565, 7.924], [3.604, 2.268, 17.99], [4.304, 2.43, 22.177], [0.304, 9.434, 20.588], [6.632, 4.143, 18.952], [6.302, 2.18, 16.601], [5.47, 9.26, 18.46], [6.97, 7.68, 21.074], [1.295, 9.044, 16.704], [4.307, 5.929, 22.176], [3.161, 0.681, 22.598], [6.582, 9.256, 16.693], [5.603, 7.679, 22.546], [8.572, 7.78, 14.961], [0.306, 5.932, 20.588], [5.554, 9.433, 20.59], [6.544, 0.38, 14.51], [0.351, 4.18, 22.543], [8.08, 2.43, 20.785], [8.082, 5.931, 20.783], [2.697, 3.877, 17.126], [6.863, 7.721, 18.92], [8.407, 4.03, 15.386], [4.532, 4.677, 17.384], [5.687, 5.947, 18.459], [8.844, 1.061, 14.891], [1.081, 0.692, 18.813], [8.41, 4.181, 22.596], [0.303, 5.906, 18.415], [5.552, 2.432, 20.59], [3.162, 7.681, 22.598], [3.906, 9.985, 14.034], [1.917, 5.872, 16.924], [0.301, 2.429, 20.586], [9.556, 2.429, 22.173], [3.16, 4.181, 22.601], [3.018, 2.931, 15.224], [5.602, 4.179, 22.546], [9.559, 9.43, 22.176], [6.383, 0.637, 18.804], [9.555, 5.929, 22.173], [0.354, 0.682, 22.545], [10.307, 4.544, 15.311], [1.719, 4.181, 21.072], [2.832, 9.431, 20.786], [5.418, 9.025, 14.779], [5.555, 5.93, 20.589], [4.318, 7.429, 18.537], [1.564, 7.71, 18.929], [1.641, 4.156, 18.948], [8.413, 0.682, 22.601], [4.306, 9.431, 22.175], [6.969, 0.681, 21.075], [6.868, 6.147, 16.87], [0.228, 9.315, 18.383], [8.271, 7.604, 17.025], [9.504, 4.348, 18.73], [2.83, 2.431, 20.787], [2.833, 5.93, 20.786], [5.52, 2.507, 18.37], [5.602, 0.682, 22.547], [1.719, 0.68, 21.071], [2.89, 7.829, 17.113], [3.812, 9.706, 17.547], [8.081, 9.431, 20.792], [1.721, 7.68, 21.072], [0.684, 3.304, 16.722], [8.412, 7.678, 22.6], [0.353, 7.682, 22.544], [6.968, 4.18, 21.072], [4.266, 7.559, 15.703], [7.69, 0.662, 16.587], [10.414, 2.616, 18.509], [1.53, 6.993, 13.158], [9.133, 9.608, 17.084], [8.044, 4.437, 17.397], [10.427, 9.668, 14.723], [8.86, 1.701, 17.806], [9.554, 7.592, 18.618], [4.918, 4.007, 9.38], [2.699, 0.646, 17.726], [9.679, 6.011, 16.699], [10.381, 6.114, 14.002], [5.325, 5.9, 15.623], [5.037, 2.886, 15.162], [5.305, 6.056, 12.287]]}, "structure_after_r2SCAN": {"cell_angstrom": [10.5, 10.5, 28.0], "elements": "Si O Si O O Si Si O Si O O O O Si O Si O O O O Si O Si O O Si Si Si O O O O Si O O Si O O O Si O O O Si O Si O O O O O O O Si Si O O O O O O O Si Si Si O Si O O Si O O O Hf O O O Hf Hf O Hf O O O O O O O O O O Hf O O O Hf O O O Hf O O O O O Hf O O O Hf O Hf O Hf Hf O Hf O O O O O Hf Hf O Hf Hf O O O Hf O Hf Hf O O Hf O O O Hf O Hf Hf Li O Li Sr O O Li Li O O Li Li Sr", "tags": "0000110001101111111110100001111010101101010011010100110011100000000011001221112122121221222111111121221122212212212212111222111122122112212221111111111111111", "positions_angstrom": [[4.75, 7.036, 8.746], [2.42, 5.132, 6.0], [0.911, 1.338, 6.265], [9.968, 1.146, 5.496], [8.231, 0.4, 12.226], [7.297, 5.609, 9.43], [4.015, 5.354, 6.378], [6.361, 6.863, 8.956], [9.177, 10.267, 5.929], [10.266, 8.059, 9.942], [1.904, 0.805, 13.467], [8.077, 5.046, 8.099], [3.012, 2.889, 12.326], [2.729, 9.92, 12.972], [6.359, 4.62, 10.226], [8.894, 7.84, 10.755], [3.353, 4.536, 10.226], [9.187, 7.778, 12.339], [4.471, 0.295, 9.304], [4.282, 7.892, 10.08], [1.891, 4.764, 9.471], [4.184, 5.686, 7.987], [3.572, 9.473, 9.959], [8.884, 2.545, 8.211], [4.571, 6.675, 5.59], [6.017, 2.934, 6.353], [1.333, 4.062, 6.594], [7.792, 1.085, 13.63], [2.139, 8.961, 9.299], [7.954, 5.452, 13.15], [3.279, 10.034, 11.434], [9.097, 10.41, 7.569], [2.251, 2.392, 13.714], [2.568, 8.235, 5.609], [6.129, 7.897, 13.135], [8.727, 3.839, 7.238], [7.954, 9.114, 10.376], [6.951, 1.102, 9.922], [7.56, 3.459, 6.148], [8.974, 6.691, 13.549], [10.188, 4.301, 6.6], [7.489, 2.632, 13.228], [1.618, 2.688, 5.759], [0.97, 7.788, 8.962], [1.546, 6.287, 9.075], [8.129, 0.205, 10.645], [4.386, 8.223, 7.686], [1.716, 8.705, 13.137], [6.209, 0.022, 7.605], [9.537, 0.732, 9.99], [0.701, 8.116, 7.427], [10.209, 9.089, 5.409], [1.093, 4.295, 10.817], [2.506, 4.304, 11.733], [6.171, 10.5, 5.975], [0.667, 1.459, 7.865], [8.372, 6.38, 10.355], [5.919, 4.362, 14.277], [2.852, 5.563, 12.607], [5.818, 1.536, 5.514], [7.659, 10.104, 5.399], [1.819, 3.884, 8.115], [4.148, 8.184, 6.063], [5.887, 1.155, 8.715], [1.2, 8.951, 6.123], [4.926, 4.071, 5.96], [9.696, 1.158, 8.455], [5.078, 9.391, 5.474], [0.928, 3.316, 13.758], [7.466, 4.09, 13.992], [1.77, 10.483, 6.135], [5.759, 2.565, 7.924], [3.731, 2.064, 17.744], [4.439, 2.218, 21.93], [0.439, 9.222, 20.341], [6.759, 3.934, 18.708], [6.468, 2.048, 16.394], [5.549, 9.031, 18.224], [7.105, 7.468, 20.827], [1.389, 8.817, 16.445], [4.442, 5.717, 21.929], [3.296, 0.469, 22.352], [6.679, 9.032, 16.488], [5.738, 7.467, 22.299], [8.603, 7.627, 14.816], [0.441, 5.72, 20.341], [5.69, 9.221, 20.343], [6.62, 0.248, 14.382], [0.486, 3.968, 22.296], [8.215, 2.218, 20.538], [8.218, 5.719, 20.536], [2.828, 3.664, 16.889], [6.981, 7.513, 18.682], [8.613, 3.919, 15.142], [4.63, 4.519, 17.134], [5.816, 5.727, 18.225], [8.942, 0.911, 14.774], [1.234, 0.478, 18.558], [8.546, 3.969, 22.349], [0.422, 5.713, 18.194], [5.687, 2.22, 20.343], [3.297, 7.469, 22.351], [3.985, 9.895, 13.96], [1.958, 5.639, 16.585], [0.436, 2.217, 20.338], [9.691, 2.217, 21.926], [3.295, 3.969, 22.354], [3.19, 2.736, 15.01], [5.737, 3.967, 22.299], [9.694, 9.218, 21.93], [6.509, 0.422, 18.523], [9.69, 5.717, 21.926], [0.489, 0.47, 22.298], [10.511, 4.466, 15.14], [1.854, 3.969, 20.825], [2.967, 9.219, 20.539], [5.524, 8.874, 14.586], [5.69, 5.718, 20.342], [4.437, 7.211, 18.242], [1.716, 7.492, 18.664], [1.788, 3.974, 18.697], [8.548, 0.47, 22.354], [4.441, 9.219, 21.928], [7.104, 0.469, 20.828], [6.984, 5.933, 16.643], [0.366, 9.108, 18.147], [8.365, 7.416, 16.876], [9.651, 4.133, 18.48], [2.964, 2.219, 20.54], [2.968, 5.718, 20.539], [5.641, 2.303, 18.142], [5.737, 0.47, 22.3], [1.854, 0.468, 20.824], [2.993, 7.607, 16.828], [3.92, 9.483, 17.262], [8.216, 9.219, 20.545], [1.856, 7.468, 20.825], [0.823, 3.06, 16.469], [8.547, 7.466, 22.353], [0.488, 7.47, 22.297], [7.103, 3.968, 20.825], [4.366, 7.338, 15.403], [7.781, 0.454, 16.464], [10.562, 2.401, 18.263], [1.624, 6.859, 13.091], [9.238, 9.412, 16.905], [8.172, 4.206, 17.167], [10.457, 9.478, 14.52], [8.989, 1.481, 17.638], [9.687, 7.402, 18.445], [4.917, 3.977, 9.368], [2.818, 0.442, 17.406], [9.776, 5.862, 16.51], [10.443, 6.023, 13.811], [5.378, 5.639, 15.496], [5.197, 2.66, 14.93], [5.329, 5.92, 12.276]]}, "run_times": ["melt and quench of 2 cells with the learned potential PET-MAD, 64 runs (157 atoms): 3,216 to 5,076 s each on 4 vCPUs (AMD EPYC).", "r²SCAN relaxation, 128 runs (157 atoms): 80 to 782 s each on 16 vCPUs (AMD EPYC, Intel Xeon).", "HSE06 single point, 4 runs (157 atoms): 375 to 654 s each on 16 vCPUs (AMD EPYC)."]}